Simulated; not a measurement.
{"step": "H2* → 2 H*", "covered_by": "(Cp)*, 2 in the cell, or 1.3 a nm²", "abbreviations": {"Cp": "cyclopentadienyl, C5H5"}, "face": "Rh(111)", "about": "Part of a network of reactions for the thermal atomic layer deposition of Rh on itself. The slab was cut from the crystal at rev-vdW-DF2's lattice (a = 3.811 Å), and is 6.6 Å thick, with its lowest 50% of atoms held. In rev-vdW-DF2's tests of this slab with Cl, CO and an adatom, a finer k-mesh than the energies' moved an energy of adsorption by up to 0.01 eV (0.6%), a wider cell (where the site was the same) by 0.04 eV (2.1%), and more held layers by 0.06 eV (3.0%), where the percentages are of those energies' mean size. The clean slab has no moment in rev-vdW-DF2, but r²SCAN+rVV10 has a magnetic state that is 3 meV an atom lower, which isn't used.", "method": "Plane-wave PAW DFT in our DFT code. rev-vdW-DF2 made the structures and vibrations, from starts that learned potentials proposed, and r²SCAN+rVV10, optB88-vdW and RPBE are single points on those structures. optB88-vdW is close kin to rev-vdW-DF2, so their agreement shows little. RPBE has no dispersion, so it binds large fragments too weakly, to the slab and to each other. A star marks what is adsorbed. Energies are electronic, with no zero-point energy unless they say so. PET-MAD ran with D3 dispersion. The slab is Rh100, with its lowest 50 atoms held, in a cell of 1.57 nm² by 22.5 Å, with a dipole correction. Its k-mesh is 2×2 shifted for structures and 3×3 for energies, which are extrapolated from a Gaussian smearing of 0.2 eV. Each energy had a search for lower electronic states. rev-vdW-DF2's also tested for a magnet, and the other methods have spin only where it found one. In a bond or a structure the slab's atoms are marked (s) and the layer's (l), and z is from the slab's highest atom under the layer alone. Atoms count as bonded within 1.22 times the sum of their covalent radii plus 0.1 Å, and hollows of different stacking aren't told apart. Wavenumbers are with the slab held still, so by the reduced mass the stretch of a bond to one of its atoms is too low, by up to about half where that atom is much the lighter. The layer is held still too, so the stretch of a heavy atom's bond to one of its light atoms can be several times too low. The layer's copies are spectators, and whatever the equation names is added to them. Every structure has that same count, which stay whole on the slab but are arranged anew, and its energy is taken against the layer alone, as its own search arranged it, which needn't be the lowest way. What is added can squeeze the spectators into the rest of a small cell, which can cost more than on a wide face at this coverage. Only a metal atom that is added, bare or in a complex, may bond to spectators, and not if one of its ligands is their like. Any other bond to one counts as another species, and so as another step. Whether such a layer would form, or last at a process's temperature, isn't tested here. Each reactant and product is at its lowest found, in a cell of its own with the whole layer. But H2* was sought by landing the free molecule, so a lower form may lie behind a barrier. A path may pass through such a form, and the values still count from the given one.", "the_layer_alone_in_rev-vdW-DF2": {"copies_by_their_bonds": {"C to 1 Rh (×5)": 2}}, "search": "The learned potential PET-MAD began 18 scans and 40 guesses with the bonds half made, tried tops in 64 further arrangements of the spectators, and refined the lowest. DFT tried 3 of its lowest paths, and a lower one may exist. Moves between sites, of the spectators too, are taken to be faster than the step.", "known_errors": ["Against 15 barriers of small molecules on Ru, Rh, Ir and NiAl, derived from measurements (three are those of functionals that match molecular beams, one of them RPBE), the mean absolute error was 0.41 eV (46% of the mean size) in rev-vdW-DF2, 0.50 (55%) in r²SCAN+rVV10, 0.35 (39%) in optB88-vdW and 0.16 (18%) in RPBE. On average rev-vdW-DF2 put the 7 from the gas 0.56 eV (77%) too low, the 5 splittings on the surface 0.29 eV (31%) too low and the 3 recombinations 0.28 eV (22%) too high. In rev-vdW-DF2, 29 differences between them of over 0.2 eV (0.87 on average) were 58% off, and 86% had the right sign. So rev-vdW-DF2 missed our pass mark (0.2 eV and 25%, with differences under 50% off and 85% right in sign). RPBE met it. Trends between faces are barely tested. No measured case had a halogen, a precursor or a large ligand, or was on Mo or a silicide.", "That check is of clean faces. Among spectators only two values were checked, water's binding among O on Ru and CO's barrier to burning among O on Rh (with 0.44 of a layer, against the measured 0.5), and the mean absolute error was 0.18 eV (20% of the mean size) in rev-vdW-DF2, 0.33 (37%) in r²SCAN+rVV10, 0.18 (21%) in optB88-vdW and 0.27 (30%) in RPBE. These are too few for a pass.", "A lower arrangement may exist. A fragment that is no step's reactant has seldom had such a start.", "Of 161 random states and tops on covered faces, a search twice as long from another seed found one lower by over 0.1 eV for 29 (18%), by 1.12 eV at most, and only a higher one for 25. It found one for 1 of the 2 that had none.", "In 14 random cases with no spin in the narrower cells, VASP's r²SCAN+rVV10 gave the saddles' heights over their two ends within 0.008 eV of this program's on average (1.0% of their mean size), and 0.04 eV at worst."], "outcome": "The top is a saddle that was converged on DFT's forces, with a negative curvature along its mode. DFT relaxations from its two sides gave the structures before and after it. Those could stop at 0.05 eV/Å, so either may be a shelf and no true minimum.", "top_above_the_reactants_eV": {"covered": {"rev-vdW-DF2": 0.0, "r²SCAN+rVV10": 0.0, "optB88-vdW": 0.01, "RPBE": 0.01, "range": "0.01 eV, of values near zero (0.01 eV without RPBE)"}, "clean": {"rev-vdW-DF2": 0.02, "r²SCAN+rVV10": 0.01, "optB88-vdW": 0.04, "RPBE": 0.03}}, "top_above_the_free_molecule_eV": {"covered": {"rev-vdW-DF2": -0.4, "r²SCAN+rVV10": -0.59, "optB88-vdW": -0.31, "RPBE": -0.13, "range": "0.46 eV, 129% of their mean size (0.28 eV without RPBE)", "signs": "agree"}, "clean": {"rev-vdW-DF2": -0.45, "r²SCAN+rVV10": -0.64, "optB88-vdW": -0.35, "RPBE": -0.19}}, "top_above_the_products_eV": {"covered": {"rev-vdW-DF2": 0.65, "r²SCAN+rVV10": 0.68, "optB88-vdW": 0.61, "RPBE": 0.61, "range": "0.07 eV, 11% of their mean size (0.07 eV without RPBE)"}, "clean": {"rev-vdW-DF2": 0.59, "r²SCAN+rVV10": 0.63, "optB88-vdW": 0.57, "RPBE": 0.55}}, "reaction_energy_eV": {"covered": {"rev-vdW-DF2": -0.65, "r²SCAN+rVV10": -0.69, "optB88-vdW": -0.6, "RPBE": -0.6, "range": "0.09 eV, 14% of their mean size (0.09 eV without RPBE)", "signs": "agree"}, "clean": {"rev-vdW-DF2": -0.57, "r²SCAN+rVV10": -0.62, "optB88-vdW": -0.53, "RPBE": -0.53}}, "rise_of_the_top_from_the_clean_face_eV": {"rev-vdW-DF2": 0.05, "r²SCAN+rVV10": 0.05, "optB88-vdW": 0.04, "RPBE": 0.07, "range": "0.03 eV, of values near zero (0.01 eV without RPBE)", "signs": "agree"}, "entrance": "PET-MAD pressed the molecule through the layer onto the slab and lifted it off in several ways, and DFT relaxed only the highest point of the lowest one or two, with the height of its centre held and springs that keep its bonds from stretching far, which can raise it. A point whose layer then moved by over 0.8 Å is passed over, so the easiest way in may be lower. It lay 4.2 Å from the slab, and at -0.06 eV against the free molecule in rev-vdW-DF2. So no clear barrier over the gas was seen, but the potential may hide one further in.", "rates": {"about": "By transition-state theory, at kT/h over the highest in free energy of the top and the two sides, with no tunnelling, diffusion or count of equivalent paths. Where two fragments meet, a constant is per site, and is to be multiplied by both coverages. The adsorbate's atoms vibrate harmonically on a rigid slab, with imaginary modes and those under 50 cm⁻¹ raised to that, which understates the entropy of what is loosely bound. They leave out the layer's own vibrations and the entropy of its arrangements.", "°C": [200, 300, 400], "forward": "In every method its free energy only falls, so it's at the theory's ceiling of kT/h, about 1e13 per s.", "backward": {"rev-vdW-DF2_zero_point_change_to_the_top_eV": -0.03, "rev-vdW-DF2_prefactor_over_the_top_at_300_°C_per_s": "7.2e+13", "log10_rate_constant_per_s": {"rev-vdW-DF2": [6.6, 8.0, 9.0], "r²SCAN+rVV10": [6.1, 7.6, 8.6], "optB88-vdW": [7.1, 8.4, 9.3], "RPBE": [7.0, 8.3, 9.3], "range": [1.0, 0.8, 0.7], "range_without_RPBE": [1.0, 0.8, 0.7]}}, "from_the_gas": {"about": "Of an ideal gas that is trapped at every collision, and then either leaves or takes this step, on 15 sites a nm². It assumes a free way to where the path begins, which may be a ready hole in the layer, so the real chance may be orders of magnitude lower.", "collisions_per_site_and_s_at_10_Pa": [57000.0, 52000.0, 48000.0], "log10_chance_per_collision_if_the_way_in_is_free": {"rev-vdW-DF2": [0.0, 0.0, 0.0], "r²SCAN+rVV10": [0.0, 0.0, 0.0], "optB88-vdW": [0.0, 0.0, 0.0], "RPBE": [-0.4, -0.5, -0.5], "range": [0.4, 0.5, 0.5], "range_without_RPBE": [0.0, 0.0, 0.0]}}}, "in_rev-vdW-DF2": {"apart": {"H2*": "H to 1 Rh (×2)", "H*": "H to 3 Rh"}, "along_the_path": {"before": {"eV_against_the_top_on_the_structures_mesh": 0.0, "parting_H1–H2_Å": 0.97, "bonded": "H to 1 Rh (×2)"}, "top": {"eV_against_the_top_on_the_structures_mesh": 0.0, "parting_H1–H2_Å": 1.1, "bonded": "H to 1 Rh (×2)"}, "after": {"eV_against_the_top_on_the_structures_mesh": -0.61, "parting_H1–H2_Å": 3.13, "bonded": "H to 3 Rh (×2)"}}, "at_the_top": {"bonds_to_the_slab_Å": {"H1–Rh(s)": [1.62], "H2–Rh(s)": [1.62]}, "bader_charge_e": -0.02, "bader_charges_e": {"H1": -0.01, "H2": -0.01}, "work_function_eV": {"the_layer_alone": 4.38, "with_it": 4.32}, "wavenumbers_cm-1": "549i 163 202 322 1932 1950", "to_the_nearest_spectators_Å": ["H1–H(l) 2.74", "H1–H(l) 3.49"], "structure_Å": "H1 0.00 0.00 1.49; H2 -0.91 -0.62 1.50; Rh(s) -0.42 -0.40 -0.02; H(l) 0.97 -2.36 2.49; H(l) 1.64 2.95 2.38"}}, "notes": ["Some of the clean face's values are from a cell of another width."], "doubts": ["Some of these results are doubtful; see the notes after them."], "notes_on_the_results": {"doubts": ["On PET-MAD 28 of 56 starts of H2* broke up, so it may split where it reaches the slab, as most of those starts put it in a ready hole in the layer. Its state is only the lowest that stayed whole.", "On PET-MAD 30 of 40 starts of H2* on the clean face broke up, so it may split as it lands. Its state is only the lowest that stayed whole."]}, "run_times": ["a search for a fragment's layers with the learned potential PET-MAD (160 atoms): 1,438 s on 16 vCPUs (AMD EPYC).", "anneals by molecular dynamics, and relaxations with a learned potential, and not DFT (120 atoms): 133 s on one shared H100.", "relaxations with a learned potential, and not DFT (120 atoms): 1 s on one shared H100.", "rev-vdW-DF2 relaxation of a slab in our DFT code, 4 runs (120 atoms): 124 to 197 s each on 16 vCPUs (AMD EPYC).", "rev-vdW-DF2 single point on a slab in our DFT code, with a search for lower electronic states, 4 runs (120 to 122 atoms): 63 to 3,073 s each on 16 vCPUs (AMD EPYC, Intel Xeon).", "a search for a fragment's poses with the learned potential PET-MAD (102 atoms): 311 s on 16 vCPUs (AMD EPYC).", "a search for a step's saddles with the learned potential PET-MAD, 2 runs (102 to 122 atoms): 1,253 to 2,501 s each on 16 vCPUs (AMD EPYC).", "a search for a fragment's poses among spectators with the learned potential PET-MAD (122 atoms): 1,127 s on 16 vCPUs (Intel Xeon).", "rev-vdW-DF2 search for a saddle and its ends in our DFT code, with the learned potential PET-MAD choosing the steps (122 atoms): 1,867 s on 16 vCPUs (Intel Xeon).", "r²SCAN+rVV10 single point on a slab in our DFT code, with a search for lower electronic states, 2 runs (120 to 122 atoms): 653 to 813 s each on 16 vCPUs (Intel Xeon).", "optB88-vdW single point on a slab in our DFT code, with a search for lower electronic states, 2 runs (120 to 122 atoms): 145 to 298 s each on 16 vCPUs (AMD EPYC, Intel Xeon).", "RPBE single point on a slab in our DFT code, with a search for lower electronic states, 2 runs (120 to 122 atoms): 152 to 232 s each on 16 vCPUs (Intel Xeon).", "rev-vdW-DF2 force constants of an adsorbate by finite differences in our DFT code (122 atoms): 336 s on 16 vCPUs (AMD EPYC)."]}